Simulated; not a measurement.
{"material": "amorphous SiO₂/largely crystalline HfO₂ with an oxide layer of 50% Ba and 50% Dy", "family": "dipole layers between amorphous silica and largely crystalline hafnia", "design": {"dopant": "Dy", "codopant": "Ba", "share": 50}, "added_cations_1e14_per_cm2": {"Ba": 3.63, "Dy": 3.63}, "method": "Learned potentials made this structure. NEP89 quenched the two films, and PET-MAD relaxed them, and then, with every mass set to 25 u, melted the middle of the stack at 5000 K, held it at 3200 K for 4.5 ps, cooled it to 1400 K in 9 ps and then to 100 K, and relaxed it. r²SCAN in our DFT code at 500 eV (PAW, Γ point, dipole correction) then relaxed it for up to 12 steps, towards 0.12 eV/Å. Atoms tagged 0 stayed where the potentials put them, and those tagged 2 moved as one body. The undoped stacks' and crystalline oxides' values were calculated beforehand in our DFT code, with the same PAW files. A threshold shift is the vacuum step of a blank, which is the same stack with a layer of HfO₂, less this stack's. The learned potential is poor for open 4f shells, so it melted Y in place of Dy, and only the DFT relaxation tells the two apart. There Dy is trivalent, with its 4f electrons held in the core, so their levels are left out of the gap.", "check_against_measurements": "This method missed its check: for six elements, differences between mean shifts were 0.32 V off, where 0.25 was allowed and predicting no change gives 0.44. That supports a large change's direction, and not its size. The other quantities are unchecked. No measured shift was compared for Ba. Measured with Dy alone, in other stacks: about −0.25 V from a 1 nm cap, of which an unknown share reached the interface (Van Elshocht et al., Journal of Vacuum Science and Technology B 27, 209, 2009).", "limits": "There is no silicon channel, gate metal or fixed charge, and the layer was put at the interface by hand. The potentials have no explicit long-range electrostatics. PET-MAD's energies favour large dipoles more than r²SCAN's do, so it probably exaggerates differences between layers. The slab's free faces can set its gap. The melt's height is fixed by an assumed volume for each oxide, which the added thickness mostly repeats.", "note": "This is one small glass. Its step scatters from glass to glass by 0.6 to 1.2 V, depending on the layer, so only the mean of many is a prediction. A state's shares are as our DFT code divides it among the atoms, and another division would give other shares.", "caution": "Some of these results are doubtful; see the notes after them.", "zero_of_the_shifts": "The blank only adds HfO₂ to HfO₂, which should shift nothing, yet its vacuum step lies 0.26 ± 0.05 V from that of the stack with no layer, for an unknown cause. So the zero of these shifts is unsure by about that much, and those from the blank were mostly more negative than the measured ones.", "threshold_shift_of_all_cells_V": {"mean": -0.98, "standard_error": 0.08, "cells": 128, "mean_from_the_stack_with_no_layer": -0.715}, "r2SCAN": {"vacuum_step_hafnia_less_silica_eV": -0.91, "slab_gap_eV": 4.181, "highest_filled_state_shares": {"O": 0.94, "Si": 0.01, "Hf": 0.02, "Ba": 0.01, "Dy": 0.01}, "lowest_empty_state_shares": {"O": 0.4, "Si": 0.0, "Hf": 0.6, "Ba": 0.0, "Dy": 0.0}, "threshold_shift_V": -0.106, "largest_force_left_eV_per_angstrom": 0.072, "dopants": {"Ba": {"effective_coordination_number": 6.4, "oxygen_bond_angstrom": 2.746, "share_of_its_oxygens_on_Si": 0.44, "share_of_its_oxygens_on_Hf": 0.6}, "Dy": {"effective_coordination_number": 5.27, "oxygen_bond_angstrom": 2.249, "share_of_its_oxygens_on_Si": 0.39, "share_of_its_oxygens_on_Hf": 0.65}}, "Si_O_Si_bridges": 43, "oxygens_on_one_Si": 10, "O_O_bonds": 0}, "structure_from_the_learned_potentials": {"cell_angstrom": [10.5, 10.5, 30.0], "elements": "O Si O O O Si Si Si Si O O Si O O O O Si O O O O O O Si O Si O O O O O Si O O O O Si O O Si O O Si O Si Si O O O Si Si Si Si O Si Si O Si O O O Si Si O O O O O O O O O O Hf O O O Hf Hf Hf O O O Hf O O O O Hf Hf Hf Hf O Hf Hf O O O O O Hf Hf O O O Hf Hf Hf O O O O O O O Hf O O O O O O O Hf O O Hf Hf Hf O O Hf O O O O Hf O O O O O O Hf Ba O O O O Ba Dy O Dy O O O Ba Dy O O Ba Dy", "tags": "100111011111110000011000110101110111101010111000010100011101000001110001222211122121211111112122112221212221222211121112211212122111221122112212111111111111111111", "positions_angstrom": [[7.493, 9.874, 12.334], [4.524, 10.298, 6.078], [1.972, 4.996, 6.624], [3.583, 0.034, 10.176], [4.757, 6.315, 9.879], [2.935, 0.787, 11.465], [3.104, 3.962, 7.195], [9.987, 5.746, 12.175], [8.737, 9.633, 16.17], [0.864, 8.825, 10.32], [9.53, 4.187, 12.064], [0.853, 9.318, 11.862], [3.865, 1.631, 12.458], [7.21, 3.639, 13.486], [4.598, 0.019, 7.716], [3.506, 0.895, 5.415], [0.924, 6.164, 7.09], [7.426, 4.479, 6.472], [9.435, 8.549, 8.788], [1.061, 5.441, 12.644], [10.062, 10.225, 12.197], [1.912, 10.171, 7.02], [0.801, 6.593, 8.659], [9.848, 1.529, 6.423], [9.107, 6.494, 13.279], [8.385, 7.266, 14.502], [3.828, 8.836, 5.854], [8.324, 1.834, 11.996], [4.62, 3.964, 6.527], [1.007, 7.932, 12.697], [2.239, 10.031, 12.355], [10.494, 7.618, 9.624], [3.237, 8.404, 8.373], [7.21, 4.238, 10.997], [9.143, 8.622, 14.904], [3.306, 6.964, 13.329], [6.376, 8.749, 12.784], [7.57, 10.186, 7.672], [3.691, 4.402, 11.37], [2.565, 8.672, 6.898], [1.69, 1.738, 11.112], [9.697, 3.078, 6.829], [8.067, 3.456, 12.17], [6.203, 7.59, 11.651], [5.916, 7.384, 10.069], [2.15, 1.126, 6.298], [9.974, 0.565, 7.736], [9.91, 5.659, 6.706], [6.497, 2.114, 7.059], [3.487, 5.369, 10.097], [7.138, 0.727, 6.488], [8.646, 0.284, 11.622], [8.919, 4.444, 7.177], [8.658, 4.427, 8.796], [4.135, 9.626, 9.001], [7.289, 4.897, 9.521], [5.503, 8.827, 9.492], [2.086, 6.726, 12.342], [6.092, 4.233, 8.674], [7.503, 0.129, 15.896], [2.488, 2.455, 7.194], [8.942, 10.105, 8.554], [6.124, 3.7, 7.13], [1.508, 7.546, 6.416], [8.492, 1.073, 5.643], [7.201, 6.536, 9.505], [8.626, 0.192, 10.024], [9.893, 6.635, 10.806], [3.309, 4.565, 8.66], [6.03, 0.002, 5.542], [0.724, 1.404, 5.566], [2.402, 6.479, 10.75], [3.564, 2.74, 22.767], [5.314, 3.857, 23.048], [0.067, 5.267, 22.566], [5.307, 5.228, 24.517], [1.745, 4.205, 20.863], [6.844, 9.633, 20.284], [7.114, 5.697, 20.369], [7.067, 1.274, 24.158], [7.065, 0.018, 22.576], [4.788, 9.133, 15.973], [1.813, 10.478, 24.53], [7.265, 2.382, 20.383], [7.061, 7.991, 22.759], [0.663, 6.457, 19.385], [8.874, 1.159, 19.825], [8.927, 6.403, 20.878], [1.5, 10.084, 17.139], [1.94, 2.987, 19.237], [5.065, 3.802, 18.489], [4.867, 0.091, 17.22], [3.552, 5.268, 22.566], [7.772, 4.595, 16.865], [8.818, 3.856, 23.051], [8.811, 5.231, 24.518], [3.333, 10.154, 18.49], [8.164, 5.598, 18.554], [8.819, 10.478, 24.528], [5.314, 10.479, 24.531], [5.312, 9.109, 23.058], [2.942, 2.553, 16.226], [3.561, 0.016, 22.574], [8.471, 8.611, 17.395], [0.066, 2.741, 22.769], [3.558, 6.519, 24.152], [1.815, 3.858, 23.055], [0.146, 10.481, 20.494], [0.066, 0.019, 22.57], [0.06, 7.993, 22.762], [5.318, 2.421, 24.577], [1.807, 7.671, 24.581], [8.596, 3.87, 20.958], [8.874, 3.18, 16.219], [6.241, 9.946, 18.434], [3.566, 1.272, 24.158], [3.078, 3.974, 17.766], [10.487, 3.538, 18.953], [7.068, 3.032, 18.49], [1.817, 2.421, 24.585], [5.312, 7.669, 24.58], [5.81, 4.62, 16.674], [3.888, 2.253, 19.48], [7.059, 6.522, 24.147], [1.386, 1.836, 17.479], [7.057, 5.267, 22.562], [3.681, 0.39, 20.435], [8.812, 9.109, 23.054], [0.066, 1.27, 24.158], [6.89, 7.754, 13.997], [6.927, 7.665, 19.827], [10.349, 4.996, 20.397], [7.068, 2.742, 22.764], [8.808, 7.671, 24.579], [1.87, 8.566, 16.077], [1.678, 1.315, 20.355], [1.81, 9.109, 23.055], [3.56, 7.992, 22.768], [5.848, 3.875, 20.728], [5.208, 5.684, 19.151], [1.811, 5.229, 24.528], [8.816, 2.422, 24.585], [4.984, 9.177, 20.945], [0.06, 6.523, 24.151], [6.124, 1.363, 14.136], [10.089, 0.061, 16.432], [5.068, 9.516, 13.202], [2.884, 0.544, 15.756], [1.888, 9.344, 20.991], [6.08, 7.402, 17.317], [2.251, 3.285, 12.494], [8.057, 6.202, 15.66], [9.53, 1.901, 17.693], [8.905, 9.258, 20.873], [4.834, 2.069, 16.727], [2.931, 3.492, 14.541], [5.317, 5.316, 13.493], [3.21, 9.057, 14.452], [0.364, 9.539, 18.776], [5.815, 1.009, 20.523], [3.073, 6.895, 20.276], [9.396, 7.721, 19.143]]}, "structure_after_r2SCAN": {"cell_angstrom": [10.5, 10.5, 30.0], "elements": "O Si O O O Si Si Si Si O O Si O O O O Si O O O O O O Si O Si O O O O O Si O O O O Si O O Si O O Si O Si Si O O O Si Si Si Si O Si Si O Si O O O Si Si O O O O O O O O O O Hf O O O Hf Hf Hf O O O Hf O O O O Hf Hf Hf Hf O Hf Hf O O O O O Hf Hf O O O Hf Hf Hf O O O O O O O Hf O O O O O O O Hf O O Hf Hf Hf O O Hf O O O O Hf O O O O O O Hf Ba O O O O Ba Dy O Dy O O O Ba Dy O O Ba Dy", "tags": "100111011111110000011000110101110111101010111000010100011101000001110001222211122121211111112122112221212221222211121112211212122111221122112212111111111111111111", "positions_angstrom": [[7.508, 9.824, 12.295], [4.524, 10.298, 6.078], [1.972, 4.996, 6.624], [3.56, 0.046, 10.149], [4.741, 6.348, 9.785], [2.919, 0.792, 11.441], [3.104, 3.962, 7.195], [10.004, 5.702, 12.141], [8.812, 9.632, 16.037], [0.871, 8.805, 10.32], [9.545, 4.147, 12.036], [0.863, 9.298, 11.86], [3.876, 1.616, 12.419], [7.22, 3.638, 13.483], [4.598, 0.019, 7.716], [3.506, 0.895, 5.415], [0.924, 6.164, 7.09], [7.426, 4.479, 6.472], [9.435, 8.549, 8.788], [1.076, 5.423, 12.623], [10.071, 10.201, 12.194], [1.912, 10.171, 7.02], [0.801, 6.593, 8.659], [9.848, 1.529, 6.423], [9.121, 6.461, 13.222], [8.428, 7.241, 14.448], [3.828, 8.836, 5.854], [8.317, 1.804, 12.016], [4.62, 3.964, 6.527], [1.048, 7.921, 12.699], [2.241, 10.035, 12.329], [10.491, 7.611, 9.622], [3.237, 8.404, 8.373], [7.226, 4.19, 10.976], [9.212, 8.598, 14.793], [3.327, 6.916, 13.34], [6.392, 8.698, 12.759], [7.57, 10.186, 7.672], [3.745, 4.402, 11.346], [2.565, 8.672, 6.898], [1.688, 1.76, 11.101], [9.697, 3.078, 6.829], [8.07, 3.439, 12.164], [6.203, 7.548, 11.632], [5.915, 7.377, 10.053], [2.15, 1.126, 6.298], [9.974, 0.565, 7.736], [9.91, 5.659, 6.706], [6.497, 2.114, 7.059], [3.518, 5.375, 10.087], [7.138, 0.727, 6.488], [8.655, 0.261, 11.62], [8.919, 4.444, 7.177], [8.658, 4.427, 8.796], [4.135, 9.626, 9.001], [7.29, 4.888, 9.526], [5.506, 8.84, 9.5], [2.112, 6.704, 12.342], [6.092, 4.233, 8.674], [7.573, 0.111, 15.743], [2.488, 2.455, 7.194], [8.942, 10.105, 8.554], [6.124, 3.7, 7.13], [1.508, 7.546, 6.416], [8.492, 1.073, 5.643], [7.203, 6.525, 9.501], [8.638, 0.197, 10.02], [9.907, 6.605, 10.784], [3.309, 4.565, 8.66], [6.03, 0.002, 5.542], [0.724, 1.404, 5.566], [2.428, 6.472, 10.753], [3.626, 2.727, 22.637], [5.376, 3.844, 22.918], [0.129, 5.254, 22.436], [5.369, 5.215, 24.387], [1.811, 4.197, 20.73], [6.926, 9.632, 20.148], [7.197, 5.71, 20.269], [7.129, 1.261, 24.028], [7.126, 0.004, 22.446], [4.81, 9.057, 15.9], [1.875, 10.465, 24.4], [7.34, 2.374, 20.252], [7.123, 7.978, 22.628], [0.725, 6.436, 19.25], [8.919, 1.133, 19.704], [9.002, 6.399, 20.774], [1.552, 10.067, 17.045], [2.003, 2.966, 19.128], [5.134, 3.794, 18.373], [4.905, 0.052, 17.101], [3.614, 5.255, 22.436], [7.866, 4.55, 16.794], [8.88, 3.843, 22.921], [8.873, 5.217, 24.388], [3.388, 10.126, 18.386], [8.268, 5.576, 18.464], [8.881, 10.465, 24.398], [5.376, 10.466, 24.401], [5.374, 9.096, 22.928], [3.012, 2.518, 16.136], [3.623, 0.003, 22.444], [8.554, 8.631, 17.279], [0.128, 2.728, 22.639], [3.62, 6.506, 24.022], [1.876, 3.845, 22.924], [0.221, 10.463, 20.379], [0.128, 0.005, 22.44], [0.122, 7.979, 22.632], [5.38, 2.408, 24.447], [1.868, 7.658, 24.451], [8.663, 3.856, 20.832], [9.044, 3.218, 16.118], [6.289, 9.933, 18.302], [3.627, 1.258, 24.028], [3.152, 3.944, 17.653], [10.552, 3.498, 18.841], [7.162, 3.014, 18.342], [1.879, 2.407, 24.455], [5.374, 7.655, 24.45], [5.887, 4.607, 16.54], [3.956, 2.232, 19.357], [7.121, 6.508, 24.017], [1.447, 1.807, 17.37], [7.119, 5.254, 22.432], [3.757, 0.379, 20.32], [8.874, 9.096, 22.924], [0.128, 1.256, 24.028], [6.92, 7.728, 13.984], [7.026, 7.669, 19.691], [10.412, 4.984, 20.264], [7.13, 2.729, 22.634], [8.87, 7.658, 24.448], [1.888, 8.534, 16.006], [1.746, 1.304, 20.249], [1.872, 9.096, 22.925], [3.622, 7.978, 22.637], [5.925, 3.862, 20.564], [5.279, 5.68, 19.019], [1.873, 5.216, 24.398], [8.877, 2.408, 24.454], [5.061, 9.163, 20.808], [0.122, 6.51, 24.021], [6.128, 1.328, 14.024], [10.162, 0.063, 16.295], [5.086, 9.482, 13.155], [2.963, 0.511, 15.654], [1.941, 9.317, 20.861], [6.205, 7.399, 17.218], [2.306, 3.304, 12.454], [8.13, 6.182, 15.614], [9.603, 1.877, 17.585], [8.983, 9.243, 20.745], [4.897, 2.045, 16.63], [3.082, 3.505, 14.477], [5.278, 5.242, 13.839], [3.236, 9.026, 14.384], [0.416, 9.524, 18.66], [5.881, 0.999, 20.393], [3.132, 6.909, 20.121], [9.469, 7.716, 19.028]]}, "notes_on_the_results": {"known_limit": "Where our DFT code holds a lanthanide's 4f shell in the core, it uses pslibrary's PAW files with an added f projector. That projector was set by agreement with VASP, so a repeat in VASP isn't wholly independent. "}, "run_times": ["melt and quench of 2 cells with the learned potential PET-MAD, 64 runs (162 atoms): 2,044 to 5,319 s each on 4 vCPUs (AMD EPYC, Intel Xeon).", "r²SCAN relaxation in our DFT code, 128 runs (162 atoms): 120 to 1,355 s each on 16 vCPUs (AMD EPYC, Intel Xeon).", "HSE06 single point in our DFT code, 4 runs (162 atoms): 487 to 841 s each on 16 vCPUs (AMD EPYC)."]}